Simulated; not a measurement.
{"formula": "MoSiP3O11", "space_group": "R-3c", "property": "lattice thermal conductivity", "of": {"temperature_K": 300}, "method": {"name": "the phonons' Boltzmann equation with three-phonon, four-phonon and isotope scattering but none by spins, and wave-like tunnelling between branches, on forces from r²SCAN+U", "program": "The DFT code, phono3py 4.13 and FourPhonon 1.3, with our own scripts for the force constants", "known_error": "In our test of r²SCAN near 300 K on 44 crystals that are bonded in three dimensions, it lay typically 13% above single crystals' measured values and 50% above polycrystals', and one in ten was off by a factor of 2. None of those was a metal or a magnet, or held hydrogen."}, "notes": ["The conductivity is a mean over directions, for the perfect lattice as it is at 0 K, whether or not that survives to this temperature.", "The force constants were fitted to the forces in 24 randomly displaced supercells, with Born charges found by perturbation theory with PBEsol+U, on the crystal as relaxed in that, with a U of 4.38 eV on Mo.", "The forces are those of the antiferromagnetic state that was calculated, at 0 K. Heat that the spins carry is left out, and so is their scattering of phonons. That scattering would lower the lattice's part, above all where the spins are disordered. In our test at 300 K, MnF₂, MnO and MnTe, and NiO and Fe₂O₃ with a U, came out at 0.7 to 1.4 times their measured conductivities, but Cr₂O₃ at 3.4 times.", "The strongest bonds set the cubic forces' share, which says little of a loosely held atom.", "The carriers' medians are weighted by the heat that each mode carries, and that of the free path needn't be the product of the other two. These medians follow whichever modes still carry the heat, so more scattering can raise them.", "Branches are counted from the lowest at each wavevector.", "The phonons' mesh has 75 wavevectors, and a listed mode's share of the heat is that of all its equivalent wavevectors together. The modes nearest Γ also stand for the longer waves that the mesh misses, so their shares, and those of the lowest frequencies, depend on the mesh. The four-phonon rates are sampled at random, so the lifetime and share of a mode that is scattered mostly that way can be far off.", "Tunnelling between branches is in the conductivity, and is left out of the shares of the heat and of the medians.", "The grains' walls are taken to scatter every phonon. The values by axis within one grain have the bulk crystal's tunnelling.", "An element's sites are numbered in the order in which the structure lists them.", "The heat capacity and the diffusivity too are the vibrations' alone.", "Wavevectors q are in the reciprocal axes of the conventional cell.", "The remaining notes are on the crystal's structure and ground state.", "The gap in r²SCAN+U may be too narrow, but a U on Mo or W can also open a gap in a crystal that is really a metal.", "r²SCAN+U can choose the wrong magnetic order, or give one to a crystal that really has none."], "caution": "The crystal's structure or ground state is in some doubt; see the notes after the results.", "values": {"conductivity_W_per_m_K": 4.2, "conductivity_by_axis_W_per_m_K": {"a": 4.2, "b": 4.2, "c": 4.1}, "isotopically_pure_conductivity_W_per_m_K": 4.2, "conductivity_in_100_nm_grains_W_per_m_K": 2.8, "conductivity_by_axis_within_one_100_nm_grain_W_per_m_K": {"a": 2.6, "b": 2.6, "c": 3.0}, "frequency_below_which_heat_is_carried_in_100_nm_grains_cm-1": {"50%": 57, "90%": 195}, "percent_of_heat_by_the_lowest_three_branches_in_100_nm_grains": 50, "lattice_thermal_diffusivity_mm2_per_s": 2.1, "isochoric_heat_capacity_MJ_per_m3_K": 1.95, "heat_carriers": {"median_free_path_nm": 65, "median_speed_km_per_s": 3.1, "median_lifetime_ps": 21, "percent_of_heat_capacity_that_carries_half_the_heat": 0.48}, "frequency_below_which_heat_is_carried_cm-1": {"50%": 46, "90%": 136}, "percent_of_heat_by_frequency_cm-1": {"0 to 50": 53, "50 to 100": 30, "100 to 150": 9, "150 to 200": 3, "200 to 250": 1, "250 to 300": 1, "over 300": 4}, "percent_of_heat_by_branch": {"1": 22, "2": 29, "3": 13, "4": 4, "5": 9, "6": 1, "7 to 192": 22}, "modes_that_carry_the_most_heat": [{"branch": 2, "at": "q = (1/5, 0, 0)", "equivalent_wavevectors": 6, "frequency_cm-1": 30, "speed_km_per_s": 3.3, "lifetime_ps": 61, "percent_of_heat": 13.6}, {"branch": 3, "at": "q = (1/5, 0, 0)", "equivalent_wavevectors": 6, "frequency_cm-1": 44, "speed_km_per_s": 4.6, "lifetime_ps": 24, "percent_of_heat": 10.0}, {"branch": 1, "at": "q = (1/5, 0, 0)", "equivalent_wavevectors": 6, "frequency_cm-1": 28, "speed_km_per_s": 3.3, "lifetime_ps": 27, "percent_of_heat": 5.8}, {"branch": 5, "at": "q = (0, 0, 1)", "equivalent_wavevectors": 2, "frequency_cm-1": 55, "speed_km_per_s": 6.0, "lifetime_ps": 20, "percent_of_heat": 5.2}, {"branch": 2, "at": "q = (0, 1/5, 1)", "equivalent_wavevectors": 6, "frequency_cm-1": 42, "speed_km_per_s": 3.3, "lifetime_ps": 24, "percent_of_heat": 4.5}, {"branch": 1, "at": "q = (0, 1/5, 1)", "equivalent_wavevectors": 6, "frequency_cm-1": 37, "speed_km_per_s": 3.1, "lifetime_ps": 25, "percent_of_heat": 4.4}, {"branch": 1, "at": "q = (1/5, 0, 1)", "equivalent_wavevectors": 6, "frequency_cm-1": 39, "speed_km_per_s": 3.3, "lifetime_ps": 22, "percent_of_heat": 4.2}, {"branch": 2, "at": "q = (1/5, 0, 1)", "equivalent_wavevectors": 6, "frequency_cm-1": 41, "speed_km_per_s": 3.0, "lifetime_ps": 21, "percent_of_heat": 3.4}], "heat_capacity_weighted_anharmonic_linewidth_percent_of_frequency": 1.5, "cubic_forces_at_classical_thermal_displacements_percent_of_harmonic": 13, "four_phonon_percent_of_heat_carrying_phonons_scattering": 19, "tunnelling_percent_of_conductivity": 13}, "structure": {"cell": {"a": 8.463, "c": 40.173}, "sites": [["Mo", "12c", 0, 0, 0.1593], ["Si", "12c", 0, 0, 0.0395], ["P", "36f", 0.0044, 0.3007, 0.214], ["O", "6b", 0, 0, 0], ["O", "18e", 0.218, 0, 0.25], ["O", "36f", 0.0438, 0.1983, 0.553], ["O", "36f", 0.0736, 0.2228, 0.8728], ["O", "36f", 0.0945, 0.2329, 0.1905]], "relaxed_in": "r²SCAN+U (U = 2.7 eV on Mo)", "starting_structure": "a measured one from the Crystallography Open Database"}, "ground_state": {"method": "r²SCAN+U", "program": "dft", "energy_above_hull_meV_per_atom": 0, "magnetic_order": "antiferromagnetic", "kind_of_order_is_decided_in_this_method": false}, "notes_on_the_results": {"notes": ["The conductivity would be 23% higher without four-phonon scattering, and unchanged in the relaxation-time approximation.", "Our own correction for the longest sound waves, which phono3py's mesh samples poorly, gives 20% of the conductivity.", "Tunnelling isn't calculated again for the mean values without four-phonon scattering, with one isotope of each element and in grains, but is held at 0.55 W/(m K).", "By the fitted force constants, the lowest optical mode at Γ is 53 cm⁻¹, moving the atoms mostly perpendicular to c, with 51% of its kinetic energy on O (20% on O5 and 17% on O4), 30% on Mo and 18% on P; and the lowest mode of the waves that double the cell, at q = (0, 0, 3/2), is 33 cm⁻¹, moving the atoms mostly perpendicular to c, with 49% of its kinetic energy on O (18% on O5 and 14% on O4), 24% on Mo and 22% on P. Under 40 cm⁻¹ the fit can be off by tens of cm⁻¹, and can hide a weak instability.", "A separate calculation of its harmonic spectrum, by frozen waves, found no imaginary mode at its own wavevectors.", "The remaining notes are on the crystal's structure and ground state.", "The magnetic order is undecided, since the lowest states are too close to rank with confidence.", "The gap depends on the order: in r²SCAN+U and on the same k-points, another state, with a net moment of 1.5 μB per formula unit, has a gap that is 0.11 eV narrower."]}, "run_times": {"this_property": ["Drawing of randomly displaced supercells: 6 s on 4 vCPUs (AMD EPYC).", "r²SCAN+U single point, 28 runs (spin-polarised): from 38 s (256 atoms, 1 k-point) to 6.9 min (320 atoms, 4 k-points) on 16 vCPUs (AMD EPYC), summing to 40 min.", "PBEsol+U single point, 2 runs (64 atoms, spin-polarised): 17 s (16 k-points) and 55 s (49 k-points) on 16 vCPUs (AMD EPYC).", "PBEsol+U relaxation (64 atoms, 16 k-points, spin-polarised, 7 steps): 62 s on 16 vCPUs (AMD EPYC).", "PBEsol+U single point with band energies, 2 runs (64 atoms, 49 k-points, spin-polarised): 47 s (bands at 9 k-points) and 87 s (bands at 21 k-points) on 16 vCPUs (AMD EPYC).", "PBEsol+U DFPT permittivity and Born charges with their ground state (64 atoms, 16 k-points, spin-polarised): 14 min on 16 vCPUs (AMD EPYC).", "phono3py and FourPhonon, phonon Boltzmann transport with three-phonon scattering and randomly sampled four-phonon processes, after a fit of force constants to given forces (64 atoms, 75 three-phonon q-points): 10 min on 16 vCPUs (Intel Xeon).", "Together these used 19 vCPU-hours."]}}